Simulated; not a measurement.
{"formula": "BaYCuSe3", "space_group": "Cmcm", "property": "refractive index and optical absorption", "method": {"name": "r²SCAN+rVV10 by independent particles, moved to HSE06's gap, without excitons, local fields, phonons or spin–orbit coupling", "program": "dft", "known_error": "In our tests on 54 crystals with direct gaps over 1.2 eV, it missed the refractive index measured below the gap by 3% on average, while Abbe numbers were about a quarter too high, and absorption near the edge was often only half the measured."}, "notes": ["The onsets share the error of HSE06's gap. In our tests on 80 compounds of Cu or Ag, HSE06 missed the measured gap by 0.35 eV on average, and was usually too narrow.", "Coordinates of k are in the reciprocal axes of the conventional cell.", "The remaining notes are on the crystal's structure and ground state.", "r²SCAN+rVV10 puts Cu's and Ag's filled d levels too high, so such a compound's gap is typically 0.6 to 1.1 eV too narrow, and can close."], "caution": "Some of these results are doubtful; see the notes after them.", "structure": {"cell": {"a": 4.148, "b": 13.908, "c": 10.591}, "sites": [["Ba", "4c", 0, 0.2538, 0.25], ["Y", "4a", 0, 0, 0], ["Cu", "4c", 0, 0.5329, 0.25], ["Se", "4c", 0, 0.9321, 0.25], ["Se", "8f", 0, 0.3649, 0.5617]], "relaxed_in": "r²SCAN+rVV10", "starting_structure": "a calculated one from the Open Quantum Materials Database"}, "values": {"refractive_index_at_long_wavelengths": 2.55, "electronic_permittivity": 6.52, "refractive_index_at_589_nm": 2.75, "refractive_index_at_589_nm_by_polarisation": {"along a": 2.79, "along b": 2.7, "along c": 2.78}, "birefringence_at_long_wavelengths": 0.074, "birefringence_at_589_nm": 0.089, "abbe_number": null, "onset_of_direct_absorption_at_1_per_μm_eV": 2.5, "onset_above_band_gap_eV": 0.72, "onset_of_direct_absorption_at_10_per_μm_eV": 3.56, "direct_absorption_at_589_nm_per_μm": 0, "efficiency_of_an_ideal_solar_cell_0.5_μm_thick_by_direct_absorption_percent": 9.1}, "ground_state": {"method": "r²SCAN+rVV10", "program": "dft", "energy_above_hull_meV_per_atom": 0, "magnetic_order": "none"}, "notes_on_the_results": {"notes": ["Every transition is moved up by 0.64 eV, which makes the least direct gap 2.09 eV, as in HSE06. The band gap in HSE06 is 1.77 eV, and without phonons nothing is absorbed between the two.", "The transition across r²SCAN+rVV10's least direct gap, at the zone-boundary point k = (0, 1, 0), is forbidden or nearly so: its Kane energy 2|p|²/m is under 0.01 eV. The first transition at that point whose mean Kane energy is 1 eV or more lies 1.65 eV higher.", "Direct absorption that is under 1 per μm, but can still matter in a thick piece, begins at the least direct gap of 2.09 eV.", "Some polarisation reaches 1 per μm at 2.43 eV, and at 2.87 eV all of them do, a spread of 0.44 eV. By axis, it is first reached at 2.43 eV along a, 2.47 eV along b and 2.87 eV along c.", "Up to 9 eV, the mean ε₂, smoothed by 0.1 eV, has peaks of 12 at 4.1 eV and 8.4 at 7.3 eV.", "The mean index rises by 0.2104 from 656 to 486 nm, for an Abbe number of 8.3, which doesn't count, since the crystal absorbs at or near those wavelengths.", "Sunlight (AM1.5G) offers 20.4 mA/cm² above the band gap of 1.77 eV, of which a film 500 nm thick on a mirror, with no reflection at its front, absorbs 6.8 by direct transitions. With only the radiative loss of a perfect absorber with that gap, a film's efficiency would be 9.1%. With so indirect a gap a real film also absorbs with a phonon's help, as silicon does, and could be far more efficient.", "Spin–orbit coupling, which is left out, narrows the band gap by 0.05 eV, and may move the onsets by as much.", "The remaining notes are on the crystal's structure and ground state.", "The crystal's relaxation began in space group Pnma with 24 atoms in the primitive cell, and ended within 0.03 Å of the higher symmetry of space group Cmcm."]}, "run_times": {"this_property": ["HSE06 single point with band energies (12 atoms, 81 k-points, bands at 4 k-points): 93 s on 16 vCPUs (Intel Xeon).", "r²SCAN+rVV10 single point with independent-particle optics (12 atoms, 81 k-points, 164 bands, k·p interpolation between the k-points): 69 s on 4 vCPUs (AMD EPYC).", "r²SCAN+rVV10 single point with independent-particle optics (12 atoms, 81 k-points, 1 k-point for the optics, 39 empty bands): 25 s on 4 vCPUs (AMD EPYC).", "Together these used 31 vCPU-minutes."]}}